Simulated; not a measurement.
{"step": "Co(CH3CH(CH2)CH3)(tmeda)Cl* + H* → Co(tmeda)Cl* + CH3CH(CH3)CH3*", "abbreviations": {"CH3CH(CH2)CH3": "isobutyl, C4H9", "tmeda": "tetramethylethylenediamine, C6H16N2"}, "face": "CoAl(110)", "about": "Part of a network of reactions for the thermal atomic layer deposition of CoAl on itself. The slab was cut from the crystal at rev-vdW-DF2's lattice (a = 2.839 Å), and is 6.2 Å thick, with its lowest 50% of atoms held and Al and Co outermost. It's the face that NiAl and RhAl have lowest in rev-vdW-DF2, and its surface energy is 5% above that of CoAl's own lowest, (210), at the middle of the film's range of chemical potentials. In rev-vdW-DF2's tests of this slab with Cl, CO and an adatom, a finer k-mesh than the energies' moved an energy of adsorption by up to 0.02 eV (0.8%), a wider cell (where the site was the same) by 0.006 eV (0.3%), and more held layers by 0.04 eV (1.9%), where the percentages are of those energies' mean size. The clean slab has no moment in rev-vdW-DF2, but r²SCAN+rVV10 has a magnetic state that is 41 meV an atom lower, which isn't used.", "method": "Plane-wave PAW DFT in our DFT code. rev-vdW-DF2 made the structures and vibrations, from starts that learned potentials proposed, and r²SCAN+rVV10, optB88-vdW and RPBE are single points on those structures. optB88-vdW is close kin to rev-vdW-DF2, so their agreement shows little, and RPBE has no dispersion, so it binds large fragments too weakly. A star marks what is adsorbed. Each fragment is alone in its cell on a clean face, where a film that grows is crowded and rough. Energies are electronic, with no zero-point energy unless they say so. The slab is Al56Co56, with its lowest 56 atoms held, in a cell of 1.60 nm² by 27.5 Å, with a dipole correction. Its k-mesh is 2×2 shifted for structures and 2×2 shifted for energies, which are extrapolated from a Gaussian smearing of 0.2 eV. Each energy had a search for lower electronic states. rev-vdW-DF2's also tested for a magnet, and the other methods have spin only where it found one. Wavenumbers are with the slab held still, so by the reduced mass the stretch of a bond to one of its atoms is too low, by up to about half where that atom is much the lighter. Reactants and products are each at their lowest found, and apart, from runs that aren't among those timed here. Atoms count as bonded within 1.22 times the sum of their covalent radii plus 0.1 Å, and hollows of different stacking aren't told apart.", "search": "The learned potential PET-MAD began 18 scans and 40 guesses with the bonds half made, and refined the lowest, which it also tried at 24 other places. Another learned potential climbed from 32 copies of the lowest tops. A second search began from a low pose of Co(CH3CH(CH2)CH3)(tmeda)Cl* that DFT had relaxed. DFT tried 5 of the lowest paths, and a lower one may exist. Moves between sites and conformers are taken to be faster than the step. One calculator jumped between all these structures, which is the likely cause of any warning on its trajectory's energy.", "known_errors": ["Against 15 barriers of small molecules on Ru, Rh, Ir and NiAl, derived from measurements (three are those of functionals that match molecular beams, one of them RPBE), the mean absolute error was 0.41 eV (46% of the mean size) in rev-vdW-DF2, 0.50 (55%) in r²SCAN+rVV10, 0.35 (39%) in optB88-vdW and 0.16 (18%) in RPBE. On average rev-vdW-DF2 put the 7 from the gas 0.56 eV (77%) too low, the 5 splittings on the surface 0.29 eV (31%) too low and the 3 recombinations 0.28 eV (22%) too high. In rev-vdW-DF2, 29 differences between them of over 0.2 eV (0.87 on average) were 58% off, and 86% had the right sign. So rev-vdW-DF2 missed our pass mark (0.2 eV and 25%, with differences under 50% off and 85% right in sign). RPBE met it. Trends between faces are barely tested. No measured case had a halogen, a precursor or a large ligand, or was on Mo or a silicide.", "In all 26 whole reactions that were checked against tabulated enthalpies (of metal halides, carbonyls and RuO₄), all four methods put the way from the gaseous precursor to the film too far uphill, by a mean 1.6 to 1.9 eV a molecule (47% to 57% of the mean size). Their spread doesn't show this error, and how it's shared among the steps is unknown.", "A random 162 steps were searched again on PET-MAD alone, about three times as hard and from another seed. In rev-vdW-DF2 its top was over 0.1 eV lower (about 14% of a typical barrier) in 24, and that much higher in 11. Only 10 of the lower ones were converged saddles that lead to the products, and those were at most 0.5 eV lower.", "As a test of the program alone, VASP made r²SCAN+rVV10 single points on the same structures for 1099 steps of smaller fragments without spin. Its barriers differed from our DFT code's by a mean 0.004 eV (0.6% of their mean size), and by at most 0.03."], "outcome": "The top is a saddle that was converged on DFT's forces, with a negative curvature along its mode. DFT relaxations from its two sides gave the structures before and after it. Those could stop at 0.05 eV/Å, so either may be a shelf and no true minimum.", "top_above_the_reactants_eV": {"optB88-vdW": 0.95, "RPBE": 0.87}, "reaction_energy_eV": {"rev-vdW-DF2": -0.48, "optB88-vdW": -0.6, "RPBE": -0.78, "signs": "agree"}, "rates": {"about": "By transition-state theory, at kT/h over the highest in free energy of the top and the two sides, with no tunnelling, diffusion or count of equivalent paths. Where two fragments meet, a constant is per site, and is to be multiplied by both coverages. The adsorbate's atoms vibrate harmonically on a rigid slab, with imaginary modes and those under 50 cm⁻¹ raised to that, which understates the entropy of what is loosely bound.", "°C": [200, 300, 400], "forward": {"rev-vdW-DF2_zero_point_change_to_the_top_eV": 0.01, "rev-vdW-DF2_prefactor_over_the_top_at_300_°C_per_s": "1.4e+13", "log10_rate_constant_per_s": {"rev-vdW-DF2": [1.8, 3.8, 5.2], "r²SCAN+rVV10": [0.1, 2.4, 4.1], "optB88-vdW": [2.8, 4.7, 5.9], "RPBE": [3.7, 5.4, 6.6], "range": [3.6, 3.0, 2.5], "range_without_RPBE": [2.7, 2.3, 1.8]}}, "backward": {"rev-vdW-DF2_zero_point_change_to_the_top_eV": -0.22, "rev-vdW-DF2_prefactor_over_the_top_at_300_°C_per_s": "2.8e+12", "log10_rate_constant_per_s": {"rev-vdW-DF2": [-1.5, 1.0, 2.7], "r²SCAN+rVV10": [-3.6, -0.8, 1.3], "optB88-vdW": [-1.8, 0.7, 2.5], "RPBE": [-2.9, -0.2, 1.7], "range": [2.1, 1.8, 1.4], "range_without_RPBE": [2.1, 1.8, 1.4]}}}, "in_rev-vdW-DF2": {"apart": {"Co(CH3CH(CH2)CH3)(tmeda)Cl*": "Co to 2 Al and 2 Co; C to 1 Co; H to 1 Co; Cl to 1 Al", "H*": "H to 2 Co", "Co(tmeda)Cl*": "Co to 2 Al and 1 Co; Cl to 1 Co", "CH3CH(CH3)CH3*": "no bond to the slab"}, "along_the_path": {"before": {"eV_against_the_top_on_the_structures_mesh": -0.07, "parting_Co1–C2_Å": 2.0, "forming_C2–H40_Å": 2.21, "bonded": "Co to 1 Al and 1 Co; Cl to 1 Al; H to 1 Co"}, "top": {"eV_against_the_top_on_the_structures_mesh": 0.0, "parting_Co1–C2_Å": 2.12, "forming_C2–H40_Å": 1.76, "bonded": "Co to 2 Al and 2 Co; Cl to 1 Al; H to 1 Co"}, "after": {"eV_against_the_top_on_the_structures_mesh": -1.33, "parting_Co1–C2_Å": 4.01, "forming_C2–H40_Å": 1.1, "bonded": "Co to 2 Al and 2 Co; Cl to 1 Al"}}, "at_the_top": {"bonds_to_the_slab_Å": {"Co1–Co(s)": [2.49, 2.56], "Co1–Al(s)": [2.76, 2.77], "Cl39–Al(s)": [2.4], "H40–Co(s)": [1.63]}, "own_bonds_Å": {"Co1–C2": 2.12, "C2–C5": 1.52, "C5–C7": 1.53, "C5–C11": 1.52, "Co1–N19": 2.22, "C15–N19": 1.48, "N19–C20": 1.49, "N19–C24": 1.5, "C24–C27": 1.53, "C27–H29": 1.16, "C27–N30": 1.44, "N30–C31": 1.46, "N30–C35": 1.46, "Co1–Cl39": 2.39, "Co1–H40": 1.61}, "bader_charge_e": -0.44, "bader_charges_e": {"Co1": 0.48, "C2": -0.18, "C5": 0.06, "C7": 0.02, "C11": 0.01, "C15": 0.3, "N19": -0.93, "C20": 0.28, "C24": 0.29, "C27": 0.34, "N30": -0.96, "C31": 0.33, "C35": 0.33, "Cl39": -0.72}, "work_function_eV": {"clean": 5.01, "with_it": 3.95}, "d_band_centre_of_the_bonded_atoms_when_clean_eV": -0.72, "moment_of_the_cell_μB": 3.26, "largest_move_of_a_slab_atom_Å": 0.23, "wavenumbers_cm-1": "310i 46 48 53 60 77 87 91 95 101 109 116 119 124 140 153 157 190 212 217 227 231 235 235 262 273 276 299 314 321 346 395 402 405 434 464 467 496 553 614 764 796 814 890 904 930 939 941 946 982 997 1007 1028 1030 1063 1071 1073 1085 1098 1108 1135 1143 1146 1174 1175 1205 1214 1240 1259 1268 1286 1321 1331 1343 1355 1369 1373 1388 1391 1396 1404 1416 1421 1422 1424 1428 1431 1433 1440 1441 1442 1447 1448 1451 1458 2232 2477 2802 2814 2892 2901 2913 2915 2918 2921 2936 2971 2978 2979 2982 2983 2988 2989 2995 2995 3017 3022 3024 3054 3063", "structure_Å": "Co1 0.00 0.00 1.96; C2 1.73 0.68 2.99; H3 2.38 -0.19 2.82; H4 1.22 0.61 3.97; C5 2.54 1.97 2.97; H6 2.87 2.16 1.90; C7 3.84 1.81 3.77; H8 4.44 0.98 3.39; H9 3.62 1.62 4.84; H10 4.44 2.73 3.70; C11 1.74 3.18 3.43; H12 2.34 4.10 3.37; H13 0.82 3.33 2.83; H14 1.42 3.05 4.48; C15 -0.96 -0.77 4.79; H16 -0.18 -0.07 5.11; H17 -1.13 -1.52 5.59; H18 -1.88 -0.21 4.62; N19 -0.54 -1.46 3.54; C20 0.67 -2.26 3.83; H21 1.00 -2.78 2.91; H22 0.46 -3.01 4.61; H23 1.48 -1.61 4.18; C24 -1.60 -2.46 3.19; H25 -1.71 -3.14 4.05; H26 -1.21 -3.06 2.36; C27 -2.97 -1.85 2.86; H28 -2.87 -0.77 2.70; H29 -3.30 -2.28 1.82; N30 -3.99 -2.11 3.84; C31 -5.11 -1.19 3.74; H32 -5.70 -1.36 2.80; H33 -4.76 -0.15 3.74; H34 -5.79 -1.34 4.59; C35 -4.43 -3.50 3.87; H36 -3.57 -4.18 3.99; H37 -5.12 -3.65 4.70; H38 -4.94 -3.77 2.92; Cl39 -1.56 1.69 2.61; H40 1.03 1.13 1.45; Al(s) -1.30 1.71 0.23; Al(s) 1.07 -1.63 0.00; Co(s) 1.01 0.83 -0.16; Co(s) -1.21 -0.75 -0.16"}}, "notes": ["Whatever has over nine atoms other than H is in a wider cell than the rest. Each energy is taken against its own cell's clean slab."], "doubts": ["Some of these results are doubtful; see the notes after them."], "notes_on_the_results": {"doubts": ["Co(CH3CH(CH2)CH3)(tmeda)Cl* has a moment, but r²SCAN+rVV10 would make the whole slab a magnet. So that method ran without spin, and its energy includes rev-vdW-DF2's change with spin, of -0.47 eV.", "Co(CH3CH(CH2)CH3)(tmeda)Cl* is 0.43 eV higher in rev-vdW-DF2 in the lowest pose found with no bond past the usual limit.", "Co(tmeda)Cl* has a moment, but r²SCAN+rVV10 would make the whole slab a magnet. So that method ran without spin, and its energy includes rev-vdW-DF2's change with spin, of -0.22 eV.", "The top has a moment, but r²SCAN+rVV10 would make the whole slab a magnet. So that method ran without spin, and its energy includes rev-vdW-DF2's change with spin, of -0.32 eV.", "The top has a moment in RPBE that differs from rev-vdW-DF2's by over 2 μB, so that energy may include the slab's own magnetism.", "The top had the program's warning on its electronic state: unconfirmed state."]}, "run_times": ["a search for a fragment's poses with the learned potential PET-MAD (151 atoms): 1,270 s on 16 vCPUs (AMD EPYC).", "a search for a step's saddles with the learned potential PET-MAD, 2 runs (152 atoms): 3,148 to 4,392 s each on 16 vCPUs (AMD EPYC, Intel Xeon).", "rev-vdW-DF2 search for a saddle and its ends in our DFT code, with the learned potential PET-MAD choosing the steps, 4 runs (152 atoms): 4,190 to 19,911 s each on 16 vCPUs (AMD EPYC, Intel Xeon).", "rev-vdW-DF2 relaxation of a slab in our DFT code (112 atoms): 90 s on 16 vCPUs (AMD EPYC).", "rev-vdW-DF2 single point on a slab in our DFT code, with a search for lower electronic states, 4 runs (112 to 152 atoms): 49 to 1,877 s each on 16 vCPUs (AMD EPYC, Intel Xeon).", "r²SCAN+rVV10 single point on a slab in our DFT code, with a search for lower electronic states, 2 runs (112 to 152 atoms): 224 to 269 s each on 16 vCPUs (AMD EPYC, Intel Xeon).", "optB88-vdW single point on a slab in our DFT code, with a search for lower electronic states, 2 runs (112 to 152 atoms): 51 to 1,795 s each on 16 vCPUs (AMD EPYC).", "RPBE single point on a slab in our DFT code, with a search for lower electronic states, 2 runs (112 to 152 atoms): 48 to 1,736 s each on 16 vCPUs (AMD EPYC).", "searches for saddles and their ends with a learned potential, and not DFT (152 atoms): 33 s on one shared H100.", "rev-vdW-DF2 force constants of an adsorbate by finite differences in our DFT code, 7 runs (152 atoms): 1,676 to 3,050 s each on 16 vCPUs (AMD EPYC, Intel Xeon)."]}